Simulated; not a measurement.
{"formula": "ScZr4Ru", "space_group": "C2/m", "property": "orbital make-up of the electronic states", "method": {"name": "r²SCAN, with Löwdin's projections of the states", "program": "our DFT code", "known_error": "In our tests on 61 crystals, our DFT code and VASP agreed within 0.05 eV on a centre and 1 point on a share nine times in ten, but another choice of orbitals often changes a share by 10 to 60% of itself, and typically moves a centre by 0.1 eV, or by 0.3 for an early metal's d and 0.7 for a metal's p."}, "notes": ["Our DFT code projects the states on free atoms' orbitals, made orthogonal by Löwdin's method, and our own script averages over energy, so counts and shares are approximate.", "A shell's centre is the mean energy of the middle 80% of its filled states, over all its element's atoms, and its marks are the means around their 10% and 90% points. Its count includes its share of the bonds, so a formally empty shell has one too.", "Energies are from the Fermi level, and states are counted down to −12 eV, or −17 for Sc 3d and Zr 4d. A shell may have gaps between its marks, so its centre is a mean and needn't be a level. Weight in a distant band can pull a mark far out, and the centre too.", "Densities of states are of both spins, and are converged to about 5%, except beside narrow peaks and in dips. Those at the Fermi level are averaged over about 0.1 eV, so beside a steep edge they take in its tail.", "The rest of the states lies in shells that aren't named, such as most elements' outer s, or in no orbital, as between the atoms. Most metals' empty p shells aren't projected on, so their neighbours' counts and shares take in part of that weight.", "The d shell of Sc is wide enough to take in part of the neighbours' states, so its weight in the filled states and at the Fermi level can be too high."], "structure": {"cell": {"a": 10.438, "b": 4.858, "c": 6.054, "beta": 124.12}, "sites": [["Sc", "2a", 0, 0, 0], ["Zr", "4i", 0.2882, 0, 0.6449], ["Zr", "4i", 0.3552, 0, 0.1974], ["Ru", "2c", 0, 0, 0.5]], "relaxed_in": "r²SCAN", "starting_structure": "a calculated one from the Alexandria database"}, "values": {"filled_shells": {"Sc 3d": {"electrons_per_atom": 1.7, "centre_eV": -1.35, "lower_mark_eV": -2.9, "upper_mark_eV": -0.3}, "Zr 4d": {"electrons_per_atom": 3.1, "centre_eV": -1.64, "lower_mark_eV": -3.2, "upper_mark_eV": -0.4}, "Ru 4d": {"electrons_per_atom": 7.4, "centre_eV": -2.47, "lower_mark_eV": -3.3, "upper_mark_eV": -1.3}}, "states_at_the_fermi_level_per_eV_per_atom": 0.78, "mean_states_per_eV_per_atom_in_ranges_from_the_fermi_level": {"−1.5 to 0 eV": 1.02, "−0.3 to 0 eV": 0.77, "0 to 0.3 eV": 0.69, "0 to 1.5 eV": 1.11}, "shares_at_the_fermi_level_percent": {"Zr 4d": 66, "Sc 3d": 14, "Ru 4d": 6, "the rest": 15}, "states_at_the_fermi_level_per_eV_per_atom_of_its_element": {"Sc 3d": 0.64, "Zr 4d": 0.77, "Ru 4d": 0.26}}, "ground_state": {"method": "r²SCAN", "program": "our DFT code", "energy_above_hull_meV_per_atom": 55, "magnetic_order": "none"}, "notes_on_the_results": {"notes": ["Within 1.5 eV of the Fermi level the density of states, per eV and atom and averaged over about 0.1 eV, is highest (1.54) at +1.05 eV. Within 1.5 eV of the Fermi level it is lowest (0.64) at +0.25 eV."]}, "run_times": {"this_property": ["Our DFT code, r²SCAN single point with density of states (6 atoms, 9×9×9 k-mesh, 17×17×17 k-mesh for the density of states): 40 s on 16 vCPUs (AMD EPYC)."]}}